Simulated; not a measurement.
{"formula": "C7H11ClN2OS", "space_group": "C2", "property": "spin–orbit splittings at the band edges", "method": {"name": "r²SCAN with spin–orbit coupling", "program": "dft", "known_error": "In our tests on 11 semiconductors with no atom heavier than tellurium, r²SCAN's split-off energies were typically 5% under the measured ones (in Carrier and Wei, arXiv:cond-mat/0403409), while its gaps are usually too narrow, and its spin splittings have had only one test against measurement (Sakano et al., arXiv:1205.3005)."}, "notes": ["The bands, and so the gap, were made self-consistent with spin–orbit coupling, with no atom moved.", "Coordinates of k are in the reciprocal axes of the conventional cell.", "The remaining notes are on the crystal's structure and ground state.", "In a crystal of molecules, the gap in r²SCAN+rVV10 was typically 35 to 45% narrower than by G₀W₀ in our tests."], "values": {"r²SCAN_gap_without_the_coupling_eV": 4.16, "r²SCAN_gap_with_the_coupling_eV": 4.16, "valence_top_at": "Γ", "conduction_bottom_at": "near k = (0.92, 0, 0.23)", "valence_spin_splitting_meV": 0, "valence_spin_splitting_coefficient_α_eV_Å": "under 0.05", "conduction_spin_splitting_meV": 0}, "structure": {"cell": {"a": 17.075, "b": 8.317, "c": 6.54, "beta": 95.16}, "sites": [["C", "4c", 0.0306, 0, 0.2391], ["C", "4c", 0.029, 0.163, 0.2381], ["C", "4c", 0.0771, 0.3745, 0.7474], ["C", "4c", 0.0721, 0.7822, 0.7396], ["C", "4c", 0.0922, 0.0766, 0.7294], ["C", "4c", 0.1655, 0.3786, 0.8068], ["C", "4c", 0.2091, 0.2768, 0.6621], ["H", "4c", 0.0205, 0.7051, 0.74], ["H", "4c", 0.046, 0.4406, 0.8594], ["H", "4c", 0.064, 0.4295, 0.5961], ["H", "4c", 0.0776, 0.9146, 0.2282], ["H", "4c", 0.0744, 0.2513, 0.2225], ["H", "4c", 0.1016, 0.7594, 0.601], ["H", "4c", 0.112, 0.7582, 0.8763], ["H", "4c", 0.1681, 0.4089, 0.1005], ["H", "4c", 0.1845, 0.5037, 0.7877], ["H", "4c", 0.193, 0.3109, 0.5028], ["H", "4c", 0.2275, 0.7857, 0.3034], ["O", "4c", 0.185, 0.3242, 0.0088], ["N", "4c", 0.0479, 0.2091, 0.7435], ["N", "4c", 0.0452, 0.948, 0.742], ["S", "4c", 0.1906, 0.0632, 0.6965], ["Cl", "4c", 0.1127, 0.5771, 0.268]], "relaxed_in": "r²SCAN+rVV10", "starting_structure": "a measured one from the Crystallography Open Database"}, "ground_state": {"method": "r²SCAN+rVV10", "program": "dft", "energy_above_hull_meV_per_atom": 208, "magnetic_order": "none"}, "notes_on_the_results": {"notes": ["Without the coupling, neither edge is a threefold level that lies clear of the other bands, so no split-off energy is given.", "Spins at the valence edge: the band's two branches lie within 1 meV of each other. Near Γ they have no splitting that is linear in k, or one with a coefficient under 0.05 eV Å. The fit gives about 0.009, which is too small to be resolved here.", "Spins at the conduction edge: the band's two branches lie within 1 meV of each other. The edge is a valley away from the k-points at which time reversal makes them meet, so it has no linear coefficient."]}, "run_times": {"this_property": ["r²SCAN single point, 2 runs (46 atoms): 8 s (24 k-points) and 11 s (90 k-points) on 16 vCPUs (AMD EPYC).", "r²SCAN single point with band energies, 2 runs (46 atoms, 24 k-points): 29 s (bands at 65 k-points) and 29 s (bands at 21 k-points) on 16 vCPUs.", "r²SCAN+SOC single point with band energies (46 atoms, 24 k-points, with a search for the band edges over many further k-points): 2.2 min on 16 vCPUs (Intel Xeon).", "Together these used 55 vCPU-minutes."]}}